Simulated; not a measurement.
{"formula": "GdGePO", "space_group": "R-3m", "property": "effective masses", "method": {"name": "r²SCAN+rVV10 without spin–orbit coupling or phonons, as the bare bands' conductivity masses, averaged over each edge's carriers at 300 K", "program": "The DFT code and BoltzTraP2 26.3.1", "known_error": "We have no test on magnets, whose masses depend strongly on the functional."}, "notes": ["A carrier's mass is the harmonic mean over directions.", "The distance to the next band is the least at one k-point, among the states within 0.1 eV of the edge.", "The masses are averaged over magnetic domains.", "Spin–orbit coupling on its heavy atoms can change the masses markedly.", "The moments are held in their order, which a real crystal may have lost at 300 K. Another order, even of nearly the same energy, can halve or double a heavy mass.", "The remaining notes are on the crystal's structure and ground state.", "r²SCAN+rVV10 can choose the wrong magnetic order, or give one to a crystal that really has none."], "caution": "The crystal's structure or ground state is in some doubt; see the notes after the results.", "structure": {"cell": {"a": 3.759, "c": 37.317}, "sites": [["Gd", "6c", 0, 0, 0.127], ["Ge", "6c", 0, 0, 0.295], ["P", "6c", 0, 0, 0.4045], ["O", "6c", 0, 0, 0.1897]], "relaxed_in": "r²SCAN+rVV10", "starting_structure": "a calculated one from the Open Quantum Materials Database"}, "values": {"electron_mass_mₑ": 0.43, "electron_masses_by_direction_mₑ": {"in the ab plane": 0.32, "along c": 1.4}, "electron_density_of_states_mass_mₑ": 2.3, "effective_density_of_conduction_states_at_300_K_per_cm3": 8.5e+19, "distance_to_the_next_conduction_band_of_its_spin_eV": 0.01, "hole_mass_mₑ": 0.86, "hole_masses_by_direction_mₑ": {"in the ab plane": 1.2, "along c": 0.55}, "hole_density_of_states_mass_mₑ": 1.7, "effective_density_of_valence_states_at_300_K_per_cm3": 5.8e+19, "distance_to_the_next_valence_band_of_its_spin_eV": 1.43}, "ground_state": {"method": "r²SCAN+rVV10", "program": "dft", "energy_above_hull_meV_per_atom": 68, "magnetic_order": "antiferromagnetic"}, "notes_on_the_results": {"notes": ["The magnetic cell is twice as large as the crystal's primitive cell. That folds the bands, so the next band can be the same one, brought from another wavevector.", "The remaining notes are on the crystal's structure and ground state.", "In r²SCAN+rVV10, a gap as narrow as this crystal's is often half the real one, or less."]}, "run_times": {"this_property": ["r²SCAN+rVV10 single point with band energies, 7 runs (16 atoms, 150 k-points, spin-polarised): from 12 s (bands at 2 k-points) to 88 s (bands at 261 k-points) on 16 vCPUs, summing to 6.5 min.", "BoltzTraP2, band interpolation and Boltzmann transport (16 atoms, 10 bands, 665 irreducible k-points): 25 s on 4 vCPUs (AMD EPYC).", "Together these used 1.8 vCPU-hours."]}}